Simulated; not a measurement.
{"formula": "Cu2ZnSn0.25Ge0.75S4", "space_group": "Pmn2_1", "property": "random alloy", "of": {"alloy": "Cu2ZnSn1-xGexS4", "x": 0.75}, "method": {"name": "r²SCAN on a special quasirandom cell of 128 atoms, at 0 K and without the entropy of mixing; the gap is HSE06's without spin–orbit coupling, self-consistent on one k-point, plus what a dense mesh adds in the end members, and with degenerate band edges averaged", "program": "The DFT code, and icet 4.0 for the arrangement", "known_error": "In our tests on 80 compounds of Cu or Ag, HSE06 missed the measured gap by 0.35 eV on average, and was usually too narrow."}, "notes": ["A point with no name holds a band edge of an end member, and in the alloy may lie on a valley's slope.", "In our tests two codes' mixing energies differed by up to 1.3 meV per atom, which here would be 0.06 eV in the interaction parameter.", "The cell holds only 4 Sn atoms, so it is a rough stand-in for a random alloy, above all for the bowing.", "The distances are means over each shared site's 4 nearest atoms.", "The formation energy is relative to fcc Cu, hcp Zn, diamond Ge, grey Sn and orthorhombic S₈.", "Coordinates of k are in the reciprocal axes of the conventional cell."], "structure": {"cell": {"a": 7.463, "b": 6.515, "c": 6.205}, "sites": [["Cu", "4b", 0.2497, 0.1696, 0], ["Zn", "2a", 0, 0.3413, 0.4929], [{"Sn": 0.25, "Ge": 0.75}, "2a", 0, 0.6662, 0.993], ["S", "2a", 0, 0.3349, 0.8708], ["S", "2a", 0, 0.6763, 0.3634], ["S", "4b", 0.2526, 0.1605, 0.367]], "relaxed_in": "r²SCAN", "starting_structure": "one between the relaxed Cu2ZnSnS4 and Cu2ZnGeS4, both begun in the structure of Cu2ZnSnS4, which is a calculated one from the Materials Project"}, "values": {"band_gap_eV": 1.61, "band_gap_with_spin_orbit_eV": 1.61, "gap_type": "direct", "valence_top_at": "Γ", "conduction_bottom_at": "Γ", "gaps_to_the_conduction_edge_at_other_points_eV": {"near k = (0, 0, 0.34)": 1.98}, "bowing_at_this_x_eV": 0.13, "end_members_gaps_in_this_structure_eV": {"Cu2ZnSnS4": 1.22, "Cu2ZnGeS4": 1.78}, "mixing_energy_meV_per_atom": 2.5, "interaction_parameter_eV_per_shared_site": 0.107, "formation_energy_eV_per_atom": -0.559, "density_g_per_cm3": 4.46, "volume_Å3_per_atom": 18.85, "volume_above_vegards_law_percent": 0.0, "mean_nearest_neighbour_distances_Å": {"Sn–S": 2.42, "Ge–S": 2.26}}, "ground_state": {"method": "r²SCAN", "program": "dft", "energy_above_hull_meV_per_atom": 11}, "notes_on_the_results": {"notes": ["Among measured and predicted phases the hull is of Cu5Ge2S7 (C2), ZnS (F-43m), Cu3GeS4 (I-42m) and SnS (Pnma), and lies 8 meV per atom below the end members in this structure, from which the mixing energy is taken.", "The structure is the supercell's average, in Cu2ZnSnS4's symmetry, and the atoms lie up to 0.14 Å from its sites. A learned potential took the relaxation's first steps, and DFT finished it."]}, "run_times": {"this_property": ["r²SCAN single point, 6 runs (16 atoms): from 12 s (36 k-points, light settings) to 58 s (128 k-points) on 4 vCPUs (AMD EPYC), summing to 3.0 min.", "r²SCAN relaxation (16 atoms, 72 k-points, 5 steps): 11 s on 16 vCPUs (AMD EPYC).", "r²SCAN single point with band energies (16 atoms, 72 k-points, bands at 95 k-points): 18 s on 16 vCPUs (AMD EPYC).", "r²SCAN single point with band energies (16 atoms, 72 k-points, bands at 4 k-points): 23 s on 4 vCPUs (AMD EPYC).", "r²SCAN+SOC single point with band energies (16 atoms, 36 k-points, bands at 13 k-points): 28 s on 16 vCPUs (Intel Xeon).", "The learned potential PET-MAD, first guess at the structure, which DFT may not use (16 atoms): 12 s on 4 vCPUs (AMD EPYC).", "r²SCAN single point, 7 runs (16 atoms): from 20 s (36 k-points, spin-polarised) to 44 s (192 k-points) on 4 vCPUs (AMD EPYC), summing to 3.6 min.", "r²SCAN relaxation, 2 runs: 15 s (16 atoms, 72 k-points, 5 steps) and 2.2 min (128 atoms, 2×2×2 k-mesh, 4 steps) on 16 vCPUs (AMD EPYC).", "r²SCAN relaxation (16 atoms, 36 k-points, 5 steps): 21 s on 4 vCPUs (AMD EPYC).", "r²SCAN single point with band energies, 2 runs: 23 s (16 atoms, 96 k-points, bands at 95 k-points) and 42 s (128 atoms, 1 k-point, bands at 2 k-points) on 16 vCPUs (AMD EPYC).", "r²SCAN single point with band energies, 3 runs (16 atoms): from 13 s (8 k-points, bands at 3 k-points) to 26 s (96 k-points, bands at 4 k-points) on 4 vCPUs (AMD EPYC), summing to 52 s.", "The learned potential PET-MAD, relaxations of the shaken end members, with the choice of their supercell (128 atoms): 53 s on 4 vCPUs (AMD EPYC).", "HSE06 single point with band energies, 4 runs (16 atoms, bands at 3 k-points): from 33 s (8 k-points) to 44 s (54 k-points) on 16 vCPUs (AMD EPYC), summing to 2.5 min.", "icet and the learned potential PET-MAD, search for a special quasirandom structure, and its relaxation to start DFT from (128 atoms): 44 s on 4 vCPUs (AMD EPYC).", "r²SCAN+SOC single point with band energies, 2 runs (16 atoms, 8 k-points, bands at 3 k-points): 34 to 40 s each on 4 vCPUs (AMD EPYC).", "HSE06 single point with unfolded bands (128 atoms, 1 k-point, bands at 2 k-points): 31 min on 32 vCPUs (AMD EPYC).", "Together these used 19 vCPU-hours.", "Of these, the runs added for a random alloy's supercell (methods run: r²SCAN, a learned potential, HSE06, r²SCAN+SOC) used 19 vCPU-hours.", "A calculation may also rest on runs that weren't added for it.", "Its runs, timed or not, include those on its pure end members."]}}